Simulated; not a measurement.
{"formula": "La5Ga3", "space_group": "P4/ncc", "property": "optical response and colour of a metal", "method": {"name": "r²SCAN", "program": "dft", "known_error": "In our tests on 21 metals, its reflectance near 633 nm missed the measured one by 4 percentage points in the median, but by 19 to 28 in copper, TiN and AuAl₂, and in an earlier test by 38 in VN."}, "notes": ["The spectrum is that of independent particles, without local fields or spin–orbit coupling. The free electrons' damping isn't calculated, but taken as 0.1 eV. The transitions between bands are smeared by 0.1 eV, and their lifetimes, which would smooth peaks and dips, are left out.", "r²SCAN misplaces the f levels of La, so the transitions from or to them are unreliable."], "caution": "Some of these results are doubtful; see the notes after them.", "structure": {"origin_choice": 2, "cell": {"a": 8.071, "c": 14.77}, "sites": [["La", "4c", 0.25, 0.25, 0.2132], ["La", "16g", 0.0631, 0.5884, 0.103], ["Ga", "4c", 0.25, 0.25, 0.0028], ["Ga", "8f", 0.1338, 0.8662, 0.25]], "relaxed_in": "r²SCAN", "starting_structure": "a measured one from the Crystallography Open Database"}, "values": {"unscreened_plasma_energy_of_free_electrons_eV": null, "reflectance_percent": null, "colour_CIELAB": null}, "ground_state": {"method": "r²SCAN", "program": "dft", "energy_above_hull_meV_per_atom": 0, "magnetic_order": "ferromagnetic", "kind_of_order_is_decided_in_this_method": false}, "notes_on_the_results": {"notes": ["The DFT code's run for the spectrum lost most of the crystal's weak moments, so these figures aren't those of its magnetic state. They aren't given as values.", "The free electrons' plasma energy is 1.59 eV (1.7 across c and 1.4 along c). The plasmon is given for light polarised across c, where the crystal conducts best. That polarisation's ε₁ first rises through zero at 0.31 eV, but with an ε₂ of 105 that is too damped to count as a plasmon. The lowest zero that is sharp, or has little loss, is the plasmon at 12.12 eV.", "The transitions between bands give a mean ε₂ of 58 at 0.5 eV, 49 at 1 eV, 20 at 2 eV, 9.3 at 3 eV and 6.7 at 5 eV. Up to 8 eV, it has a local peak of 7.4 at 5.3 eV. For light polarised across c, their ε₂ is already over 1 at 0.3 eV, the lowest energy that is looked at, so no onset is given. A clear window, in which it stays under 1 just above the plasmon, is looked for only where the plasmon lies under 5 eV.", "At 633 nm (1.96 eV) the mean ε is −4.1 + 21i, so that −ε₁/ε₂ is 0.20, and a flat surface reflects 58%, as a mean over polarisations.", "It reflects 60% at 450 nm, 60% at 550 nm and 59% at 650 nm. In daylight that is a lightness L* of 82, with a* = −1 (red is positive and green negative) and b* = −1 (yellow is positive and blue negative), for a chroma of 1.", "An opaque piece absorbs 38% of sunlight (AM1.5G), and a free film 10 nm thick, with its ε averaged over directions, would pass 22% of daylight.", "A sphere of it in water, far smaller than the wavelength, has a cross-section for absorption, in μm² for each μm³, of 18 from 400 to 700 nm and 4.6 from 700 to 1350 nm, as means over photon energy. It has no strong, clear peak between 0.5 and 5 eV, but rises to 66 by 5 eV. The sphere's plasmon needs ε₁ near −3.5 and a small ε₂.", "From 800 to 2500 nm the transitions between bands give a mean ε₂ of 45. Within that range their ε₂ is 58 at 0.5 eV, 56 at 0.75 eV, 49 at 1 eV, 36 at 1.25 eV and 27 at 1.5 eV.", "From 0.31 eV to 0.45 eV, ε₁ is negative for one polarisation and positive for another. But to count as hyperbolic it has to be larger in size than ε₂ in both, and no such range is 0.05 eV wide. Within that stretch it comes nearest at 0.41 eV, where ε is 8.6 + 74i across c and −9.0 + 64i along c.", "The remaining notes are on the crystal's structure and ground state.", "Learned potentials relaxed some other structures of this formula and put them higher, and DFT didn't calculate them, so one may still be lower.", "The magnetic order is undecided, since a rougher run with opposed spins, which are slight within the atomic spheres, ended near or below parallel spins and wasn't followed up. DFT often gives a metal weak moments that the real one lacks, so this one's may not be real."]}, "run_times": {"this_property": ["r²SCAN single point with independent-particle optics (32 atoms, 100 k-points, 498 empty bands, spin-polarised): 3.6 h on 32 vCPUs (AMD EPYC)."]}}